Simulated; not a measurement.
{"formula": "SrZnO2", "space_group": "Pna2_1", "property": "piezoelectric response", "method": {"name": "r²SCAN, from the Berry phases and stresses of strained cells, the Born charges and the vibrations at Γ, at 0 K", "program": "dft", "known_error": "In our tests of r²SCAN on three crystals like wurtzite, d₃₃ was 2 to 20% from the measured one, and a soft crystal's coefficients, or those whose electrons' and atoms' parts largely cancel, can be much further off."}, "notes": ["The coefficients are the independent ones of one domain, in Voigt's notation, with x along a and y in the plane of a and b. e is for a held strain, and d for a free crystal. Both change sign in the inverted crystal.", "The remaining notes are on the crystal's structure and ground state.", "The gap of an oxide of Zn, Cd, In or tetravalent Sn in r²SCAN is often half the real one."], "structure": {"cell": {"a": 6.274, "b": 7.218, "c": 5.542}, "sites": [["Sr", "4a", 0.1265, 0.1138, 0], ["Zn", "4a", 0.0728, 0.6309, 0.013], ["O", "4a", 0.0185, 0.5996, 0.3608], ["O", "4a", 0.1132, 0.1506, 0.4434]], "relaxed_in": "r²SCAN", "starting_structure": "a calculated one from the Alexandria database"}, "values": {"largest_longitudinal_e_C_per_m2": 1.38, "largest_longitudinal_d_pC_per_N": 49.5, "largest_shear_d_pC_per_N": 75.7, "size_of_hydrostatic_d_pC_per_N": 1.2, "largest_longitudinal_g_mV_m_per_N": 245, "largest_thickness_coupling_k2_percent": 16.0, "largest_shear_thickness_coupling_k2_percent": 44.7, "largest_clamped_film_e31f_C_per_m2": 1.94, "largest_harvesting_figure_GPa": 34.7, "e_C_per_m2": {"e15": -0.51, "e24": -0.41, "e31": -0.79, "e32": -0.88, "e33": 1.38}, "d_pC_per_N": {"d15": -24.6, "d24": -13.0, "d31": -2.8, "d32": -45.4, "d33": 49.5}, "elastic_constants_GPa": {"C11": 118, "C12": 87.7, "C13": 71.3, "C22": 106, "C23": 84.9, "C33": 110, "C44": 31.4, "C55": 20.8, "C66": 16.7}}, "ground_state": {"method": "r²SCAN", "program": "dft", "energy_above_hull_meV_per_atom": 87, "magnetic_order": "none"}, "notes_on_the_results": {"notes": ["The longitudinal e is largest in size along c, at +1.38 C/m². Of that, −0.44 comes from the electrons with the atoms held, and +1.82 from the atoms' shifts.", "A plate's most nearly longitudinal thickness vibration has a coupling k² of up to 16.0%, with the plate's normal along c. Along it, the static permittivity with the cell held is 10.3, and the stiffness against stretching is 110 GPa. A shear thickness vibration's k² is up to 44.7%, with the normal along (x, y, z) = (0.00, 0.62, 0.79). Its motion is along (x, y, z) = (0.00, 0.78, −0.63), with an e of 0.93 C/m² in size and a stiffness at zero field of 12.7 GPa. The static permittivity along that normal is 9.5.", "In a film that its substrate holds in the plane, the transverse coefficient e₃₁,f, which is the charge on its faces for a stretch in the plane, is up to 1.94 C/m² in size, with the film's normal along c. With that normal, e₃₁,f is −1.94 C/m² for a stretch along (x, y, z) = (0.00, 1.00, 0.00), against −1.69 for one across that. Of the −1.94, +0.57 comes from the electrons with the atoms held, and −2.51 from the atoms' shifts. The harvesting figure e₃₁,f²/ε is up to 34.7 GPa, with the normal along c, where the film's relative permittivity is 12.3.", "In size, the largest longitudinal d is 49.5 pC/N, along c. The largest voltage coefficient g of a plate with electrodes on its faces, which is d over the free crystal's permittivity, both along its normal, is 245 mV m/N, along c. The largest shear coefficient of any cut is 75.7 pC/N in size, with the field along (x, y, z) = (0.00, 0.56, 0.83), and the shear in a plane that contains the field. The hydrostatic coefficient, which is the polarisation that an equal pressure on all sides gives, is 1.2 pC/N in size. For a field along the polar axis, in whichever sense gives the larger result, the least of the three principal strain coefficients is −45.4 pC/N.", "The remaining notes are on the crystal's structure and ground state.", "The crystal lies 87 meV per atom above another structure of this formula, a measured one (COD 1540012) in space group Pnma."]}, "run_times": {"this_property": ["r²SCAN DFPT Γ-point phonons, permittivity and Born charges with their ground state (16 atoms, 72 k-points, further k-points of its own for the field's response): 71 s on 16 vCPUs (AMD EPYC).", "r²SCAN single point with Berry-phase polarisation, 7 runs (16 atoms, 80 k-points): 18 to 28 s each on 4 vCPUs (AMD EPYC), summing to 2.7 min.", "Together these used 30 vCPU-minutes."]}}